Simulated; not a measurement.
{"formula": "Li3LaBi2", "space_group": "P-3m1", "property": "spin–orbit splittings at the band edges", "method": {"name": "r²SCAN with spin–orbit coupling", "program": "dft", "known_error": "In our tests on 11 semiconductors with no atom heavier than tellurium, r²SCAN's split-off energies were typically 5% under the measured ones (in Carrier and Wei, arXiv:cond-mat/0403409), while its gaps are usually too narrow, and its spin splittings have had only one test against measurement (Sakano et al., arXiv:1205.3005)."}, "notes": ["The bands, and so the gap, were made self-consistent with spin–orbit coupling, with no atom moved.", "The remaining notes are on the crystal's structure and ground state.", "Without spin–orbit coupling, the gap in r²SCAN of a compound of Pb, Bi or Po can be far wider than the real one, as it is in PbTe and Bi₂Te₃.", "With spin–orbit coupling a gap in r²SCAN is usually too narrow, so it needn't be nearer the real one than the gap without."], "values": {"r²SCAN_gap_without_the_coupling_eV": 0.42, "r²SCAN_gap_with_the_coupling_eV": 0.0}, "structure": {"cell": {"a": 4.733, "c": 7.604}, "sites": [["Li", "1a", 0, 0, 0], ["Li", "2d", "1/3", "2/3", 0.1416], ["La", "1b", 0, 0, 0.5], ["Bi", "2d", "1/3", "2/3", 0.7563]], "relaxed_in": "r²SCAN", "starting_structure": "a measured one from the Crystallography Open Database"}, "ground_state": {"method": "r²SCAN", "program": "dft", "energy_above_hull_meV_per_atom": 0, "magnetic_order": "none"}, "notes_on_the_results": {"notes": ["With the coupling any gap is under 0.05 eV in this functional, so there are no band edges to tell of."]}, "run_times": {"this_property": ["r²SCAN+SOC single point with band energies (6 atoms, 144 k-points, with a search for the band edges over many further k-points): 8 s on 16 vCPUs (AMD EPYC)."]}}